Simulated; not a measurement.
{"formula": "Ta2VCo9", "space_group": "P4/mmm", "property": "magnetocrystalline anisotropy and orbital moments", "method": {"name": "r²SCAN with spin–orbit coupling, in the projected form, by second variation, summed by tetrahedra, without the spins' canting", "program": "dft", "known_error": "On 20 ferromagnetic metals in our tests, given their measured structures and orders, it had the measured easy direction for 16 and the anisotropy constant within a factor of two for 10, but another order can reverse its sign. r²SCAN has no unique form for spins that can tilt. On 60 random magnets with small cells, in the DFT code but with smearing, older PAW data and coarser k-meshes, the spin–orbit part in its multicollinear form, which we trust less, differed from the projected form's by a median of 21%, and had the other sign for 6."}, "notes": ["In the calculated order, spins are opposed in all of the Co4–V pairs at 2.46 Å and in all of the Co1–V pairs at 2.54 Å. An element's sites are numbered as they come in the structure. The real crystal's pattern can be another.", "With so heavy an element, second variation can be a third off a self-consistent result.", "The anisotropy is for 0 K, and includes the dipolar energy. We haven't tested the orbital moments against measurements.", "The remaining notes are on the crystal's structure and ground state.", "r²SCAN puts the magnetic metals Cr, Fe and Co too low in energy beside many of their compounds, so one that has been made can seem unstable, most of all where that element is among its competing phases.", "r²SCAN can give a metal moments that are too large, or that the real one lacks, and can choose the wrong order."], "structure": {"cell": {"a": 3.595, "c": 10.704}, "sites": [["Ta", "2g", 0, 0, 0.3318], ["V", "1a", 0, 0, 0], ["Co", "1c", 0.5, 0.5, 0], ["Co", "2e", 0, 0.5, 0.5], ["Co", "2h", 0.5, 0.5, 0.3286], ["Co", "4i", 0, 0.5, 0.1569]], "relaxed_in": "r²SCAN", "starting_structure": "a calculated one from the Alexandria database"}, "values": {"anisotropy_constant_MJ_per_m3": -0.44, "anisotropy_energy_meV_per_magnetic_atom": -0.038, "easy_plane_at_right_angles_to": "c", "direction_is_clear_of_the_k_point_error": true, "field_that_turns_it_out_of_the_plane_T": 2.4, "spin_magnetisation_T": 0.47, "orbital_moments_μB": {"spins along c": {"Ta": -0.007, "V": -0.014, "Co1": 0.05, "Co2": 0.03, "Co3": 0.035, "Co4": 0.041}, "spins along a": {"Ta": -0.009, "V": -0.009, "Co1": 0.059, "Co2": 0.027, "Co3": 0.028, "Co4": 0.048}}}, "ground_state": {"method": "r²SCAN", "program": "dft", "energy_above_hull_meV_per_atom": 33, "magnetic_order": "ferrimagnetic"}, "notes_on_the_results": {"notes": ["Spin–orbit coupling is added to the collinear state by second variation. In r²SCAN the spin moments within atomic spheres are Ta −0.27, V −1.11, Co1 1.44, Co2 0.71, Co3 0.75, Co4 1.04 μB. The magnetic atoms are taken to be those of V, Co1, Co2, Co3 and Co4.", "The spins lie in the plane at right angles to c. Along c they cost 0.0383 meV per magnetic atom more, so K = −0.44 MJ/m³, to within about 0.03 from the k-points and how they are summed.", "In meV per magnetic atom, the energy along a less that along c is made of −0.0370 from spin–orbit coupling in second variation with smearing, −0.0019 from removing the smearing and +0.0006 from the dipolar fields between the atoms (without a sample's shape). Half the change in each element's spin–orbit energy is Ta −0.0131, V +0.0002, Co −0.0134. That splits what two elements cause together equally between them, and would add up to the first part if second order were exact.", "Orbital moments are means over a site's atoms, projected on orthogonalised (Löwdin) atomic orbitals, in second variation, and positive where parallel to the atom's spin.", "As a magnet it has no easy axis, and so no magnetic hardness.", "The dipolar part is summed over the spin density of the run without spin–orbit coupling. It leaves out each atom's field on itself, taking an atom to be all the points that lie nearest to it.", "In its projected form, r²SCAN sees the spin density only along the direction that is being tested, so a tilt of the spins away from that direction has no exchange field. Symmetry lets the spins cant when they lie along some of these directions. The projected form leaves out the energy of that canting, which can exceed the whole anisotropy, and reverse its sign.", "The finest k-mesh has 7,776 points. The directions' energies are summed on it by tetrahedra, which have no smearing but converge more slowly with the k-mesh. The density, the spin and orbital moments and the elements' shares have a Gaussian smearing of 0.1 eV. The PAW data and the cutoff, of 561 eV, are the defaults of the DFT code."]}, "run_times": {"this_property": ["r²SCAN single point (12 atoms, 288 k-points, spin-polarised): 40 s on 4 vCPUs (Intel Xeon).", "NumPy and SciPy, dipolar sum over the spin density: 7 s on 4 vCPUs (Intel Xeon).", "r²SCAN single point with force-theorem magnetic anisotropy, continued from the converged state, 2 runs (12 atoms, 288 k-points, spin-polarised): 5.9 min (2,304-point k-mesh for the non-self-consistent bands) and 15 min (7,776-point k-mesh for the non-self-consistent bands) on 4 vCPUs (Intel Xeon).", "Together these used 85 vCPU-minutes."]}}